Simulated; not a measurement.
{"material": "amorphous C₉₅H₅ at 3.457 g/cm³", "family": "covalent amorphous films", "design": {"base": "C", "second": "H", "second_percent": 5, "third": null, "third_percent": 0, "fourth": null, "fourth_percent": 0, "packing": 102}, "nominal_atomic_percent": {"C": 95.0, "H": 5.0}, "method": "One cell of this glass, which learned potentials quenched from the melt and DFT then relaxed. One cell's values scatter about the glass's. Springs hindered gas molecules from forming while it was hot, and where there is Si they also hinder any O from bonding to C or H. The density is an input. So fast a quench leaves far more dangling bonds than a real film has, and the composition may really crystallise or unmix. VASP then calculated the cells in r²SCAN+rVV10 at one k-point, without spin. A cell counts as relaxed if no force is over 0.15 eV/Å. A learned potential proposes how the ions follow a strain or a field, and directions in which it slides are pinned. That can leave one cell's modulus a fifth too high. The moduli are Voigt's averages, an upper bound. Neighbours are counted within 0.4 Å of the sum of their covalent radii but not across four-membered rings, and their means are over the atoms other than hydrogen. The mean bond length averages each kind of bond's median, and leaves out bonds to hydrogen. The formation energy is from the elements' crystals and molecules, whose runs had their own cutoff and k-meshes, with no correction. The electrons' responses are plain r²SCAN's. The spectrum is of independent electrons on a finer mesh, with the empty bands raised by HSE06's shift. The index is at 633 nm, from ε∞ in a finite field, with that spectrum's dispersion. A defect's absorption can pull a cell's index below √ε∞.", "check_against_measurements": {"summary": "Against measurements on deposited films, at their measured densities, this method's mean error, and its root-mean-square error in a change, were: Young's modulus 15% high and 31% (9 cases, and 4 with no value); index 31% high and 76% (10 cases, and 7 with no value); dielectric constant κ 4% low and 23% (13 cases, and 1 with no value). Over amorphous materials of all sorts, they were 1% high and 2% for 50 bond lengths, and 1% high and 13% for 53 coordination numbers. The index did no better than predicting no change. No formation energy or thermal conductivity was compared.", "properties": {"Young's modulus": {"bar": "missed, with an error in a change of 31%, against a bar of 22% and 143% for predicting no change", "least_change_taken_as_resolved": "37%"}, "dielectric constant κ": {"bar": "missed, with an error in a change of 23%, against a bar of 15% and 40% for predicting no change", "least_change_taken_as_resolved": "27%"}, "mean bond length": {"bar": "missed, with an error in a change of 2.7% among films, against a bar of 2% and 22% for predicting no change", "least_change_taken_as_resolved": "4%"}, "mean coordination number": {"bar": "missed, with an error in a change of 13% (15% among films), against a bar of 10% and 69% for predicting no change", "least_change_taken_as_resolved": "17%"}}, "failed": {"refractive index": "an error in a change of 76%, against a bar of 3.5% and 18% for predicting no change"}}, "atoms_in_the_cell": {"C": 99, "H": 6}, "density_g_per_cm3": 3.457, "youngs_modulus_gpa": 974.426, "mean_coordination": 3.859, "mean_bond_length_angstrom": 1.511, "formation_energy_ev_per_atom": 0.583, "pressure_gpa": 34.335, "bulk_modulus_gpa": 475.21, "shear_modulus_gpa": 420.647, "hse06_gap_between_levels_at_gamma_ev": 0.448, "failures": ["It gave no response to a field. Its gap in r²SCAN is under 0.25 eV, which is too narrow for a finite field."], "structure_from_the_learned_potential": {"cubic_cell_side_angstrom": 8.311, "positions_angstrom": {"C": [[3.184, 2.968, 3.127], [0.966, 2.232, 3.704], [6.678, 6.496, 8.233], [3.974, 6.848, 4.185], [0.453, 7.189, 2.408], [3.979, 7.922, 3.124], [4.873, 2.108, 6.634], [2.668, 0.469, 5.87], [5.865, 0.333, 1.176], [4.509, 3.703, 4.987], [0.598, 7.195, 0.126], [3.515, 5.469, 3.54], [8.015, 5.996, 0.446], [7.98, 8.302, 0.264], [7.212, 1.127, 4.814], [0.985, 3.687, 3.934], [8.272, 3.055, 6.356], [2.6, 0.416, 3.177], [1.951, 4.047, 5.022], [2.945, 7.454, 5.144], [5.506, 0.825, 6.636], [5.12, 1.677, 3.879], [8.303, 4.556, 8.173], [1.889, 2.795, 0.928], [5.379, 6.806, 6.181], [3.328, 4.154, 4.211], [4.242, 5.899, 6.539], [6.376, 8.123, 2.535], [4.899, 7.996, 6.827], [2.893, 1.8, 5.281], [4.257, 6.123, 8.037], [6.022, 2.992, 6.379], [1.89, 7.802, 4.132], [3.275, 3.812, 6.965], [2.318, 3.036, 6.043], [5.248, 0.308, 3.432], [1.312, 6.64, 3.522], [5.189, 6.154, 1.86], [4.042, 7.217, 1.845], [5.534, 5.758, 0.434], [5.816, 4.307, 0.086], [8.19, 4.515, 6.609], [7.815, 6.102, 1.962], [0.173, 1.322, 0.237], [6.512, 2.239, 3.976], [6.443, 6.574, 2.604], [8.152, 4.758, 2.512], [4.364, 8.304, 0.896], [3.939, 2.742, 7.764], [5.114, 2.556, 1.601], [7.208, 3.739, 0.509], [6.454, 6.212, 4.125], [0.949, 7.186, 6.998], [6.859, 1.052, 6.19], [7.228, 2.274, 0.116], [1.462, 4.48, 2.601], [6.06, 3.487, 4.786], [2.661, 6.469, 1.535], [6.723, 6.42, 6.76], [4.496, 5.035, 2.474], [2.38, 1.818, 3.799], [7.166, 2.376, 2.527], [1.029, 1.621, 1.431], [4.079, 7.61, 7.94], [4.654, 3.483, 0.609], [6.294, 1.788, 1.279], [6.737, 7.91, 0.311], [0.501, 5.928, 4.531], [2.325, 4.778, 7.747], [1.087, 5.163, 5.723], [1.113, 1.364, 7.411], [3.253, 0.931, 0.964], [5.326, 6.809, 4.759], [4.48, 2.405, 2.772], [7.15, 2.296, 6.906], [1.841, 5.903, 6.724], [1.227, 2.731, 6.98], [2.973, 2.0, 0.233], [7.752, 6.989, 4.817], [5.792, 4.27, 6.913], [2.511, 3.612, 1.964], [4.439, 4.474, 6.295], [7.851, 7.178, 6.268], [1.304, 3.757, 8.194], [6.887, 5.055, 6.241], [0.15, 1.619, 2.636], [1.601, 0.266, 6.725], [7.76, 0.033, 4.246], [8.147, 4.686, 3.99], [2.981, 6.398, 6.091], [3.138, 5.457, 0.487], [3.686, 4.383, 1.36], [6.811, 4.783, 4.701], [7.33, 3.728, 1.965], [7.92, 0.126, 2.835], [1.52, 7.431, 1.312], [4.301, 2.186, 5.211], [2.233, 5.754, 2.824], [2.065, 0.507, 1.703]], "H": [[5.248, 4.37, 2.856], [3.02, 7.767, 7.784], [1.077, 0.07, 4.575], [0.014, 2.765, 5.326], [7.513, 0.016, 6.491], [5.551, 8.012, 4.476]]}}, "structure_relaxed_by_dft": {"cubic_cell_side_angstrom": 8.311, "positions_angstrom": {"C": [[3.19, 2.956, 3.132], [0.972, 2.203, 3.728], [6.658, 6.518, 8.215], [3.938, 6.813, 4.15], [0.441, 7.185, 2.408], [3.961, 7.909, 3.127], [4.896, 2.149, 6.664], [3.006, 0.364, 5.953], [5.868, 0.342, 1.172], [4.523, 3.715, 4.979], [0.598, 7.189, 0.129], [3.502, 5.456, 3.524], [7.998, 6.001, 0.435], [7.978, 8.303, 0.251], [7.217, 1.116, 4.824], [0.996, 3.69, 3.925], [8.273, 3.056, 6.352], [2.598, 0.409, 3.179], [1.961, 4.032, 5.026], [2.915, 7.401, 5.096], [5.502, 0.851, 6.706], [5.132, 1.68, 3.903], [8.307, 4.567, 8.169], [1.895, 2.792, 0.924], [5.274, 6.883, 6.135], [3.331, 4.153, 4.214], [4.227, 5.906, 6.523], [6.382, 8.115, 2.528], [4.547, 8.148, 6.667], [2.955, 1.764, 5.282], [4.252, 6.137, 8.021], [6.047, 3.029, 6.368], [1.872, 7.812, 4.144], [3.288, 3.811, 6.965], [2.341, 3.012, 6.042], [5.263, 0.271, 3.481], [1.293, 6.648, 3.524], [5.178, 6.152, 1.853], [4.043, 7.22, 1.842], [5.521, 5.769, 0.424], [5.821, 4.318, 0.081], [8.173, 4.525, 6.611], [7.798, 6.099, 1.954], [0.185, 1.316, 0.22], [6.523, 2.238, 3.988], [6.435, 6.566, 2.59], [8.151, 4.756, 2.501], [4.378, 8.305, 0.891], [3.958, 2.763, 7.771], [5.148, 2.575, 1.615], [7.21, 3.743, 0.503], [6.434, 6.2, 4.114], [0.98, 7.175, 7.014], [6.801, 1.051, 6.21], [7.248, 2.277, 0.107], [1.451, 4.459, 2.612], [6.066, 3.498, 4.788], [2.655, 6.466, 1.537], [6.665, 6.494, 6.738], [4.488, 5.032, 2.467], [2.41, 1.796, 3.817], [7.189, 2.356, 2.523], [1.048, 1.618, 1.426], [4.039, 7.617, 7.959], [4.667, 3.489, 0.615], [6.316, 1.788, 1.28], [6.722, 7.937, 0.281], [0.49, 5.928, 4.534], [2.331, 4.772, 7.742], [1.082, 5.153, 5.727], [1.162, 1.321, 7.374], [3.27, 0.942, 0.967], [5.282, 6.786, 4.714], [4.49, 2.388, 2.779], [7.151, 2.312, 6.903], [1.826, 5.875, 6.736], [1.242, 2.726, 6.974], [2.994, 2.005, 0.237], [7.743, 6.994, 4.823], [5.791, 4.299, 6.911], [2.513, 3.603, 1.965], [4.444, 4.489, 6.292], [7.859, 7.212, 6.273], [1.31, 3.752, 8.185], [6.864, 5.101, 6.234], [0.166, 1.611, 2.635], [1.725, 0.22, 6.775], [7.717, 0.019, 4.245], [8.144, 4.697, 3.984], [2.942, 6.354, 6.058], [3.135, 5.457, 0.485], [3.685, 4.38, 1.358], [6.808, 4.798, 4.702], [7.304, 3.727, 1.968], [7.91, 0.116, 2.824], [1.514, 7.434, 1.318], [4.331, 2.21, 5.218], [2.219, 5.748, 2.823], [2.074, 0.51, 1.704]], "H": [[5.234, 4.366, 2.86], [2.952, 7.7, 7.907], [1.124, 0.093, 4.655], [0.01, 2.769, 5.32], [7.598, 0.029, 6.488], [5.581, 8.048, 4.497]]}}, "run_times": ["melt and quenches on learned NEPs in LAMMPS, and an anneal on PET-MAD-S 1.6, 6 runs (101 to 106 atoms): 7,143 to 7,584 s each on 4 vCPUs (AMD EPYC).", "r²SCAN+rVV10 relaxation in VASP, 6 runs (101 to 106 atoms): 232 to 1,018 s each on 16 vCPUs (AMD EPYC, Intel Xeon).", "r²SCAN response to a field in VASP (106 atoms): 2,094 s on 16 vCPUs (AMD EPYC).", "a step, with no result: 1,890 s on 16 vCPUs (Intel Xeon).", "r²SCAN+rVV10 elastic constants in VASP, 5 runs (101 to 106 atoms): 493 to 1,128 s each on 16 vCPUs (AMD EPYC, Intel Xeon).", "HSE06 levels in VASP, 4 runs (101 to 106 atoms): 135 to 406 s each on 16 vCPUs (AMD EPYC, Intel Xeon).", "r²SCAN optical spectrum in VASP, 4 runs (101 to 106 atoms): 332 to 709 s each on 16 vCPUs (AMD EPYC, Intel Xeon).", "r²SCAN response to a field in VASP, with no result, 3 runs: 28 to 1,668 s each on 16 vCPUs (AMD EPYC, Intel Xeon).", "r²SCAN+rVV10 elastic constants in VASP, with no result: 336 s on 16 vCPUs (AMD EPYC)."]}